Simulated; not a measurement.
{"formula": "Sr3YCoO6", "space_group": "R-3c", "property": "effective masses", "method": {"name": "r²SCAN+U without spin–orbit coupling or phonons, as the bare bands' conductivity masses, averaged over each edge's carriers at 300 K", "program": "The DFT code and BoltzTraP2 26.3.1", "known_error": "We have no test on bands as narrow as its electrons', whose masses depend strongly on the functional and the U, and whose real carriers often hop as small polarons."}, "notes": ["A carrier's mass is the harmonic mean over directions.", "The distance to the next band is the least at one k-point, among the states within 0.1 eV of the edge.", "Coordinates of k are in the reciprocal axes of the conventional cell.", "The remaining notes are on the crystal's structure and ground state.", "In a compound of low-spin Fe, Co or Ni without moments, the gap in r²SCAN+U can be too wide as well as too narrow."], "structure": {"cell": {"a": 9.689, "c": 11.137}, "sites": [["Sr", "18e", 0.3689, 0, 0.25], ["Y", "6a", 0, 0, 0.25], ["Co", "6b", 0, 0, 0], ["O", "36f", 0.0214, 0.1736, 0.393]], "relaxed_in": "r²SCAN+U (U = 2.3 eV on Co)", "starting_structure": "a guess, made by putting other elements into another crystal's structure, and relaxing or resizing it with learned potentials"}, "values": {"electron_mass_mₑ": 7.9, "electron_masses_by_direction_mₑ": {"in the ab plane": 9.0, "along c": 6.4}, "electron_density_of_states_mass_mₑ": 19, "effective_density_of_conduction_states_at_300_K_per_cm3": 2e+21, "conduction_bottom_at": "near k = (0.38, 0, 0.67)", "distance_to_the_next_conduction_band_eV": 0.0, "hole_mass_mₑ": 2.8, "hole_masses_by_direction_mₑ": {"in the ab plane": 2.8, "along c": 2.8}, "hole_density_of_states_mass_mₑ": 2.6, "effective_density_of_valence_states_at_300_K_per_cm3": 1e+20, "valence_top_at": "Γ", "distance_to_the_next_valence_band_eV": 0.18}, "ground_state": {"method": "r²SCAN+U", "program": "dft", "energy_above_hull_meV_per_atom": 0, "magnetic_order": "none"}, "run_times": {"this_property": ["r²SCAN+U single point with band energies, 5 runs (22 atoms, 128 k-points): from 13 s (bands at 28 k-points) to 46 s (bands at 320 k-points) on 16 vCPUs (AMD EPYC), summing to 2.2 min.", "r²SCAN+U single point with band energies (22 atoms, 128 k-points, bands at 1 k-point): 17 s on 4 vCPUs (AMD EPYC).", "BoltzTraP2, band interpolation and Boltzmann transport (22 atoms, 10 bands, 290 irreducible k-points): 5 s on 4 vCPUs (AMD EPYC).", "Together these used 37 vCPU-minutes."]}}